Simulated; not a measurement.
{"formula": "Cu2Hg0.75Fe0.25GeS4", "space_group": "I-42m", "property": "random alloy", "of": {"alloy": "Cu2Hg1-xFexGeS4", "x": 0.25}, "method": {"name": "r²SCAN on a special quasirandom cell of 128 atoms, at 0 K and without the entropy of mixing; the gap is HSE06's without spin–orbit coupling, from that cell's highest filled level to its lowest empty one", "program": "The DFT code, and icet 4.0 for the arrangement", "known_error": "We have no test on such alloys, and in our tests on seven alloys with a gap and no moments, whose interaction parameters were between 0 and 0.25 eV, those lay 0.03 eV from measured or fitted values on average, usually above."}, "notes": ["In our tests two codes' mixing energies differed by up to 1.3 meV per atom, which here would be 0.06 eV in the interaction parameter.", "Without a U, r²SCAN's gap in a compound with moments on an open d shell can be several times too narrow, or missing.", "r²SCAN can choose the wrong magnetic order for an end member, or give one to a crystal that really has none.", "Spin–orbit coupling is left out, which may narrow the gap.", "The cell holds only 4 Fe atoms, so it is a rough stand-in for a random alloy.", "The distances are means over each shared site's 4 nearest atoms.", "Our list of phases has no other structure of this formula, so none was compared."], "structure": {"cell": {"a": 5.452, "c": 10.503}, "sites": [["Cu", "4d", 0, 0.5, 0.25], [{"Hg": 0.75, "Fe": 0.25}, "2a", 0, 0, 0], ["Ge", "2b", 0, 0, 0.5], ["S", "8i", 0.23, 0.23, 0.3673]], "relaxed_in": "r²SCAN", "starting_structure": "one between the relaxed Cu2HgGeS4 and Cu2FeGeS4, both begun in the structure of Cu2HgGeS4, which is a measured one from the Crystallography Open Database"}, "values": {"band_gap_eV": null, "mixing_energy_meV_per_atom": 2.5, "interaction_parameter_eV_per_shared_site": 0.106, "formation_energy_eV_per_atom": -0.399, "net_spin_moment_μB_per_atom": 0.0, "mean_sizes_of_spin_moments_in_atomic_spheres_μB": {"Fe": 3.25}, "density_g_per_cm3": 5.24, "volume_Å3_per_atom": 19.51, "volume_above_vegards_law_percent": 0.0, "mean_nearest_neighbour_distances_Å": {"Hg–S": 2.56, "Fe–S": 2.34}}, "ground_state": {"method": "r²SCAN", "program": "dft", "energy_above_hull_meV_per_atom": 2}, "notes_on_the_results": {"notes": ["Its gap in HSE06 has no value. The magnetic cell is over our size limit for HSE06, of about 1370 valence electrons.", "The cell's spins were started in the antiferromagnetic order that was found for Cu2FeGeS4. No other start was tried, so a lower state may exist, and a real alloy's spins may be disordered. The mixing energy is taken from each end member's own lowest state, which for Cu2HgGeS4 has no moments.", "The search for the arrangement kept half of the Fe atoms on the sites of each direction of spin, as a random alloy has them on average.", "The structure is the supercell's average, in Cu2HgGeS4's symmetry, and the atoms lie up to 0.20 Å from its sites. A learned potential took the relaxation's first steps, and DFT finished it.", "The formation energy is relative to fcc Cu, ferromagnetic bcc Fe, solid Hg, diamond Ge and orthorhombic S₈."]}, "run_times": {"this_property": ["r²SCAN single point, 16 runs: from 6 s (8 atoms, 75 k-points, spin-polarised, light settings) to 30 s (16 atoms, 64 k-points, spin-polarised, light settings) on 4 vCPUs, summing to 3.8 min.", "r²SCAN single point, 4 runs (spin-polarised): from 10 s (16 atoms, 64 k-points, light settings) to 17 min (128 atoms, 18 k-points) on 16 vCPUs, summing to 18 min.", "r²SCAN relaxation, 3 runs (8 atoms): from 7 s (147 k-points, 4 steps) to 30 s (147 k-points, spin-polarised, 6 steps) on 4 vCPUs, summing to 57 s.", "r²SCAN relaxation (128 atoms, 12 k-points, spin-polarised, 4 steps): 11 min on 16 vCPUs (Intel Xeon).", "r²SCAN single point with band energies, 3 runs (8 atoms, 147 k-points): from 5 s (bands at 3 k-points) to 17 s (bands at 90 k-points) on 4 vCPUs (AMD EPYC), summing to 31 s.", "r²SCAN single point with band energies, 5 runs (spin-polarised): from 22 s (16 atoms, 128 k-points, bands at 33 k-points) to 77 min (128 atoms, 18 k-points, bands at 76 k-points) on 16 vCPUs, summing to 86 min.", "r²SCAN+SOC single point with band energies (8 atoms, 75 k-points, bands at 8 k-points): 19 s on 4 vCPUs (AMD EPYC).", "r²SCAN+SOC single point with band energies (8 atoms, 75 k-points, with a search for the band edges over many further k-points): 12 s on 16 vCPUs (AMD EPYC).", "The learned potential PET-OMat, first guess at the structure, which DFT may not use (8 atoms): 11 s on 4 vCPUs (AMD EPYC).", "The learned potential PET-OMat, relaxations of the shaken end members, with the choice of their supercell (128 atoms): 61 s on 4 vCPUs (AMD EPYC).", "icet and the learned potential PET-OMat, search for a special quasirandom structure, and its relaxation to start DFT from, 2 runs (128 atoms): 49 to 50 s each on 4 vCPUs (AMD EPYC).", "Together these used 31 vCPU-hours.", "Of these, the runs added for a random alloy's supercell (methods run: r²SCAN, a learned potential) used 31 vCPU-hours.", "A calculation may also rest on runs that weren't added for it.", "Its runs, timed or not, include those on its pure end members."]}}